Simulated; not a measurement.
{"material": "amorphous Zr₀.₇Ti₀.₃O₂ on 4H-SiC", "family": "amorphous insulators on GaN and silicon carbide", "design": {"channel": "4H-SiC", "host": "Zr", "guest": "Ti", "share": 0.3, "nitrogen": 0}, "what": "one periodic stack of amorphous Zr₀.₇Ti₀.₃O₂ and 4H-SiC(0001), with two interfaces", "formula": "Ti9Zr21C120H24O72Si120", "method": "Quenched from the melt with the learned potential PET-MAD, and partly relaxed in r²SCAN with the channel's inner planes held. The barriers use this stack's line-up, HSE06 edges for the channel, and dielectric-dependent PBE0 edges for the vibrating glass. The channel is two mirrored halves, whose backs are capped with hydrogen and face each other across a gap.", "check_against_measurements": {"summary": "Barriers for holes were compared with 18 photoemission values from three groups, mostly of simple oxides on GaN. A change of insulator within one group's values was 0.63 eV off, against 1.03 eV for predicting no change, but among the metal oxides alone it was hardly better than predicting no change. Barriers for electrons failed the same check (1.6 eV off, no better than no change), and oxynitrides, the interface's own dipole and the other properties are unchecked.", "properties": {"barrier for holes": {"bar": "missed, with an error in a change of 0.63 eV, where 0.5 was allowed and predicting no change gives 1.03", "least_change_taken_as_resolved": "0.65 eV"}}, "failed": {"barrier for electrons": "an error in a change of 1.63 eV, against a bar of 0.50 and 1.60 for predicting no change"}}, "known_limit": "Against 12 measured cases on GaN and SiC, ten of this method's conduction edges were within about 0.8 eV, as often high as low. MgO's was about 3 eV too low, and that of an oxide of Al and Ti 1.5 eV too high. So a change in the barrier for electrons between insulators was no better than predicting none.", "caveats": ["By our own rule, a cell is partly crystallised if its cations' strongest Bragg peak is over half a perfect crystal's. Glassy ones have 0.15 to 0.4 of it, and some lie between.", "The hybrid's gaps of these glasses can miss those of real films by about 2 eV either way. Silica's is 9.9 eV against a measured 8.9 (Afanas'ev and Stesmans, 2000), and MgO's barriers on GaN are 2.3 eV for holes and 0.1 for electrons, against a measured 1.2 and 2.8 (Supardan and colleagues, 2019)."], "quench_ps": 13.8, "partly_crystallised": false, "strongest_bragg_peak_of_the_cations": 0.344, "barriers_ev": {"electrons": -0.062, "holes": 1.901}, "r2scan_gap_at_one_k_point_ev": 1.986, "largest_force_left_ev_angstrom": 0.065, "structure_from_learned_potential": {"lattice_angstrom": [[9.228, 5.328, 0.0], [-9.228, 5.328, 0.0], [0.0, 0.0, 43.322]], "sites_fractional": [["Si", 0.0045, 0.5022, 0.6317], ["Si", 0.1702, 0.838, 0.6324], ["Si", 0.0044, 0.0005, 0.6316], ["Si", 0.1732, 0.3409, 0.6342], ["Si", 0.342, 0.6742, 0.6336], ["Si", 0.3376, 0.1699, 0.633], ["Si", 0.5027, 0.5042, 0.6344], ["Si", 0.6727, 0.8421, 0.6335], ["Si", 0.5009, 0.0035, 0.6318], ["Si", 0.6732, 0.3393, 0.6338], ["Si", 0.839, 0.6685, 0.632], ["Si", 0.8406, 0.1699, 0.6334], ["C", 0.1723, 0.6708, 0.6192], ["C", 0.3353, 0.0031, 0.6174], ["C", 0.1704, 0.1712, 0.6192], ["C", 0.3381, 0.5055, 0.6184], ["C", 0.5051, 0.8385, 0.618], ["C", 0.505, 0.3379, 0.6194], ["C", 0.6709, 0.6712, 0.6199], ["C", 0.839, 0.0037, 0.6178], ["C", 0.6716, 0.1706, 0.6195], ["C", 0.8374, 0.5023, 0.6175], ["C", 0.0034, 0.8349, 0.6172], ["C", 0.005, 0.336, 0.6183], ["Si", 0.1678, 0.6674, 0.5749], ["Si", 0.3334, 0.0004, 0.5743], ["Si", 0.1673, 0.1678, 0.575], ["Si", 0.334, 0.5009, 0.5749], ["Si", 0.5007, 0.8338, 0.5746], ["Si", 0.501, 0.3343, 0.5752], ["Si", 0.667, 0.6674, 0.5753], ["Si", 0.8341, 0.0005, 0.5745], ["Si", 0.6677, 0.1676, 0.5751], ["Si", 0.8336, 0.5001, 0.5743], ["Si", 0.0004, 0.8334, 0.5741], ["Si", 0.0009, 0.3335, 0.5747], ["C", 0.1667, 0.5, 0.56], ["C", 0.3333, 0.8333, 0.56], ["C", 0.1667, 1.0, 0.56], ["C", 0.3333, 0.3333, 0.56], ["C", 0.5, 0.6667, 0.56], ["C", 0.5, 0.1667, 0.56], ["C", 0.6667, 0.5, 0.56], ["C", 0.8333, 0.8333, 0.56], ["C", 0.6667, 1.0, 0.56], ["C", 0.8333, 0.3333, 0.56], ["C", 0.0, 0.6667, 0.56], ["C", 0.0, 0.1667, 0.56], ["Si", 0.1667, 0.5, 0.5163], ["Si", 0.3333, 0.8333, 0.5163], ["Si", 0.1667, 1.0, 0.5163], ["Si", 0.3333, 0.3333, 0.5163], ["Si", 0.5, 0.6667, 0.5163], ["Si", 0.5, 0.1667, 0.5163], ["Si", 0.6667, 0.5, 0.5163], ["Si", 0.8333, 0.8333, 0.5163], ["Si", 0.6667, 1.0, 0.5163], ["Si", 0.8333, 0.3333, 0.5163], ["Si", 0.0, 0.6667, 0.5163], ["Si", 0.0, 0.1667, 0.5163], ["C", 0.1667, 0.6667, 0.5018], ["C", 0.3333, 0.0, 0.5018], ["C", 0.1667, 0.1667, 0.5018], ["C", 0.3333, 0.5, 0.5018], ["C", 0.5, 0.8333, 0.5018], ["C", 0.5, 0.3333, 0.5018], ["C", 0.6667, 0.6667, 0.5018], ["C", 0.8333, 0.0, 0.5018], ["C", 0.6667, 0.1667, 0.5018], ["C", 0.8333, 0.5, 0.5018], ["C", 0.0, 0.8333, 0.5018], ["C", 0.0, 0.3333, 0.5018], ["Si", 0.1667, 0.6667, 0.4582], ["Si", 0.3333, 0.0, 0.4582], ["Si", 0.1667, 0.1667, 0.4582], ["Si", 0.3333, 0.5, 0.4582], ["Si", 0.5, 0.8333, 0.4582], ["Si", 0.5, 0.3333, 0.4582], ["Si", 0.6667, 0.6667, 0.4582], ["Si", 0.8333, 0.0, 0.4582], ["Si", 0.6667, 0.1667, 0.4582], ["Si", 0.8333, 0.5, 0.4582], ["Si", 0.0, 0.8333, 0.4582], ["Si", 0.0, 0.3333, 0.4582], ["C", 1.0, 0.5, 0.4438], ["C", 0.1667, 0.8333, 0.4438], ["C", 0.0, 0.0, 0.4438], ["C", 0.1667, 0.3333, 0.4438], ["C", 0.3333, 0.6667, 0.4438], ["C", 0.3333, 0.1667, 0.4438], ["C", 0.5, 0.5, 0.4438], ["C", 0.6667, 0.8333, 0.4438], ["C", 0.5, 1.0, 0.4438], ["C", 0.6667, 0.3333, 0.4438], ["C", 0.8333, 0.6667, 0.4438], ["C", 0.8333, 0.1667, 0.4438], ["Si", 1.0, 0.5, 0.4001], ["Si", 0.1667, 0.8333, 0.4001], ["Si", 0.0, 0.0, 0.4001], ["Si", 0.1667, 0.3333, 0.4001], ["Si", 0.3333, 0.6667, 0.4001], ["Si", 0.3333, 0.1667, 0.4001], ["Si", 0.5, 0.5, 0.4001], ["Si", 0.6667, 0.8333, 0.4001], ["Si", 0.5, 1.0, 0.4001], ["Si", 0.6667, 0.3333, 0.4001], ["Si", 0.8333, 0.6667, 0.4001], ["Si", 0.8333, 0.1667, 0.4001], ["C", 0.1667, 0.6667, 0.3855], ["C", 0.3333, 0.0, 0.3855], ["C", 0.1667, 0.1667, 0.3855], ["C", 0.3333, 0.5, 0.3855], ["C", 0.5, 0.8333, 0.3855], ["C", 0.5, 0.3333, 0.3855], ["C", 0.6667, 0.6667, 0.3855], ["C", 0.8333, 0.0, 0.3855], ["C", 0.6667, 0.1667, 0.3855], ["C", 0.8333, 0.5, 0.3855], ["C", 0.0, 0.8333, 0.3855], ["C", 0.0, 0.3333, 0.3855], ["H", 0.1667, 0.6667, 0.3608], ["H", 0.3333, 0.0, 0.3608], ["H", 0.1667, 0.1667, 0.3608], ["H", 0.3333, 0.5, 0.3608], ["H", 0.5, 0.8333, 0.3608], ["H", 0.5, 0.3333, 0.3608], ["H", 0.6667, 0.6667, 0.3608], ["H", 0.8333, 0.0, 0.3608], ["H", 0.6667, 0.1667, 0.3608], ["H", 0.8333, 0.5, 0.3608], ["H", 0.0, 0.8333, 0.3608], ["H", 0.0, 0.3333, 0.3608], ["Si", 0.0001, 0.5029, 0.9995], ["Si", 0.1704, 0.8352, 0.9997], ["Si", 0.9992, 0.0017, 0.9991], ["Si", 0.1684, 0.3369, 0.9999], ["Si", 0.3346, 0.6682, 0.9999], ["Si", 0.333, 0.1659, 0.9985], ["Si", 0.5002, 0.505, 0.9988], ["Si", 0.6689, 0.8354, 0.9999], ["Si", 0.4998, 0.0008, 1.0], ["Si", 0.6672, 0.335, 0.001], ["Si", 0.8326, 0.6663, 0.9999], ["Si", 0.8337, 0.1681, 0.0], ["C", 0.1683, 0.6678, 0.0142], ["C", 0.3347, 0.0018, 0.0145], ["C", 0.1673, 0.1681, 0.0135], ["C", 0.3346, 0.5028, 0.0146], ["C", 0.5014, 0.8346, 0.014], ["C", 0.4984, 0.3356, 0.0132], ["C", 0.6673, 0.6686, 0.0143], ["C", 0.8333, 0.0009, 0.0147], ["C", 0.666, 0.1667, 0.0144], ["C", 0.8342, 0.5017, 0.0149], ["C", 0.0014, 0.8345, 0.0133], ["C", 0.0005, 0.3357, 0.0139], ["Si", 0.167, 0.6667, 0.0579], ["Si", 0.3336, 0.0005, 0.058], ["Si", 0.1668, 0.1668, 0.0575], ["Si", 0.3337, 0.5006, 0.058], ["Si", 0.5003, 0.8335, 0.0579], ["Si", 0.4992, 0.3338, 0.0575], ["Si", 0.6666, 0.6669, 0.0579], ["Si", 0.8332, 0.9999, 0.058], ["Si", 0.6664, 0.1663, 0.058], ["Si", 0.8337, 0.5005, 0.0582], ["Si", 0.0003, 0.8336, 0.0575], ["Si", 0.0001, 0.3338, 0.0578], ["C", 0.1667, 0.5, 0.0725], ["C", 0.3333, 0.8333, 0.0725], ["C", 0.1667, 1.0, 0.0725], ["C", 0.3333, 0.3333, 0.0725], ["C", 0.5, 0.6667, 0.0725], ["C", 0.5, 0.1667, 0.0725], ["C", 0.6667, 0.5, 0.0725], ["C", 0.8333, 0.8333, 0.0725], ["C", 0.6667, 1.0, 0.0725], ["C", 0.8333, 0.3333, 0.0725], ["C", 0.0, 0.6667, 0.0725], ["C", 0.0, 0.1667, 0.0725], ["Si", 0.1667, 0.5, 0.1162], ["Si", 0.3333, 0.8333, 0.1162], ["Si", 0.1667, 1.0, 0.1162], ["Si", 0.3333, 0.3333, 0.1162], ["Si", 0.5, 0.6667, 0.1162], ["Si", 0.5, 0.1667, 0.1162], ["Si", 0.6667, 0.5, 0.1162], ["Si", 0.8333, 0.8333, 0.1162], ["Si", 0.6667, 1.0, 0.1162], ["Si", 0.8333, 0.3333, 0.1162], ["Si", 0.0, 0.6667, 0.1162], ["Si", 0.0, 0.1667, 0.1162], ["C", 0.1667, 0.6667, 0.1308], ["C", 0.3333, 0.0, 0.1308], ["C", 0.1667, 0.1667, 0.1308], ["C", 0.3333, 0.5, 0.1308], ["C", 0.5, 0.8333, 0.1308], ["C", 0.5, 0.3333, 0.1308], ["C", 0.6667, 0.6667, 0.1308], ["C", 0.8333, 0.0, 0.1308], ["C", 0.6667, 0.1667, 0.1308], ["C", 0.8333, 0.5, 0.1308], ["C", 0.0, 0.8333, 0.1308], ["C", 0.0, 0.3333, 0.1308], ["Si", 0.1667, 0.6667, 0.1744], ["Si", 0.3333, 0.0, 0.1744], ["Si", 0.1667, 0.1667, 0.1744], ["Si", 0.3333, 0.5, 0.1744], ["Si", 0.5, 0.8333, 0.1744], ["Si", 0.5, 0.3333, 0.1744], ["Si", 0.6667, 0.6667, 0.1744], ["Si", 0.8333, 0.0, 0.1744], ["Si", 0.6667, 0.1667, 0.1744], ["Si", 0.8333, 0.5, 0.1744], ["Si", 0.0, 0.8333, 0.1744], ["Si", 0.0, 0.3333, 0.1744], ["C", 1.0, 0.5, 0.1888], ["C", 0.1667, 0.8333, 0.1888], ["C", 0.0, 0.0, 0.1888], ["C", 0.1667, 0.3333, 0.1888], ["C", 0.3333, 0.6667, 0.1888], ["C", 0.3333, 0.1667, 0.1888], ["C", 0.5, 0.5, 0.1888], ["C", 0.6667, 0.8333, 0.1888], ["C", 0.5, 1.0, 0.1888], ["C", 0.6667, 0.3333, 0.1888], ["C", 0.8333, 0.6667, 0.1888], ["C", 0.8333, 0.1667, 0.1888], ["Si", 1.0, 0.5, 0.2325], ["Si", 0.1667, 0.8333, 0.2325], ["Si", 0.0, 0.0, 0.2325], ["Si", 0.1667, 0.3333, 0.2325], ["Si", 0.3333, 0.6667, 0.2325], ["Si", 0.3333, 0.1667, 0.2325], ["Si", 0.5, 0.5, 0.2325], ["Si", 0.6667, 0.8333, 0.2325], ["Si", 0.5, 1.0, 0.2325], ["Si", 0.6667, 0.3333, 0.2325], ["Si", 0.8333, 0.6667, 0.2325], ["Si", 0.8333, 0.1667, 0.2325], ["C", 0.1667, 0.6667, 0.247], ["C", 0.3333, 0.0, 0.247], ["C", 0.1667, 0.1667, 0.247], ["C", 0.3333, 0.5, 0.247], ["C", 0.5, 0.8333, 0.247], ["C", 0.5, 0.3333, 0.247], ["C", 0.6667, 0.6667, 0.247], ["C", 0.8333, 0.0, 0.247], ["C", 0.6667, 0.1667, 0.247], ["C", 0.8333, 0.5, 0.247], ["C", 0.0, 0.8333, 0.247], ["C", 0.0, 0.3333, 0.247], ["H", 0.1667, 0.6667, 0.2717], ["H", 0.3333, 0.0, 0.2717], ["H", 0.1667, 0.1667, 0.2717], ["H", 0.3333, 0.5, 0.2717], ["H", 0.5, 0.8333, 0.2717], ["H", 0.5, 0.3333, 0.2717], ["H", 0.6667, 0.6667, 0.2717], ["H", 0.8333, 0.0, 0.2717], ["H", 0.6667, 0.1667, 0.2717], ["H", 0.8333, 0.5, 0.2717], ["H", 0.0, 0.8333, 0.2717], ["H", 0.0, 0.3333, 0.2717], ["Zr", 0.9058, 0.0569, 0.7019], ["O", 0.0664, 0.1673, 0.7325], ["O", 0.6952, 0.3581, 0.6718], ["O", 0.1638, 0.8486, 0.6704], ["O", 0.6681, 0.8363, 0.9607], ["O", 0.1557, 0.3078, 0.8494], ["O", 0.6793, 0.8703, 0.6709], ["Zr", 0.1644, 0.6974, 0.8315], ["O", 0.2678, 0.1129, 0.8882], ["O", 0.9985, 0.4948, 0.6697], ["O", 0.6489, 0.9272, 0.8478], ["O", 0.3403, 0.3783, 0.9089], ["Zr", 0.5124, 0.1606, 0.8095], ["O", 0.8511, 0.3468, 0.7271], ["Ti", 0.2782, 0.3908, 0.818], ["O", 0.0185, 0.8961, 0.7777], ["Zr", 0.7993, 0.049, 0.8122], ["O", 0.1726, 0.5285, 0.7314], ["O", 0.6375, 0.4841, 0.9059], ["O", 0.4675, 0.4217, 0.7946], ["Zr", 0.6863, 0.6681, 0.9305], ["O", 0.8159, 0.6581, 0.9621], ["O", 0.8304, 0.266, 0.9017], ["Zr", 0.3137, 0.0146, 0.9265], ["O", 0.3475, 0.839, 0.9122], ["O", 0.4402, 0.489, 0.8496], ["Zr", 0.8628, 0.0394, 0.9318], ["O", 0.6509, 0.9735, 0.9112], ["O", 0.8571, 0.1666, 0.671], ["Zr", 0.4528, 0.3137, 0.8835], ["O", 0.4893, 0.9848, 0.9615], ["Zr", 0.1023, 0.3449, 0.7601], ["O", 0.6938, 0.6971, 0.8426], ["Zr", 0.165, 0.7092, 0.7414], ["O", 0.6262, 0.3005, 0.7701], ["O", 0.7323, 0.9829, 0.7304], ["Zr", 0.5477, 0.8957, 0.7033], ["O", 0.791, 0.582, 0.8055], ["Ti", 0.4917, 0.8437, 0.9349], ["O", 0.1676, 0.5081, 0.9095], ["Zr", 0.0236, 0.3474, 0.8748], ["O", 0.2123, 0.487, 0.7969], ["O", 0.1778, 0.2367, 0.7888], ["O", 0.8388, 0.8466, 0.9065], ["Zr", 0.6566, 0.0995, 0.8745], ["O", 0.5738, 0.0999, 0.724], ["O", 0.1552, 0.7141, 0.7862], ["O", 0.3283, 0.1461, 0.9608], ["O", 0.3421, 0.672, 0.9609], ["O", 0.4882, 0.0598, 0.8489], ["Ti", 0.7013, 0.7718, 0.7449], ["O", 0.8353, 0.1646, 0.9626], ["O", 0.7447, 0.848, 0.785], ["Zr", 0.1809, 0.0754, 0.7627], ["O", 0.3179, 0.0705, 0.7943], ["O", 0.0607, 0.8169, 0.8447], ["O", 0.1849, 0.3563, 0.9624], ["O", 0.6725, 0.3354, 0.9639], ["Zr", 0.7566, 0.3868, 0.9229], ["Ti", 0.9986, 0.8128, 0.6959], ["Zr", 0.0393, 0.9653, 0.8798], ["O", 0.8348, 0.2011, 0.8453], ["O", 0.8984, 0.2186, 0.7771], ["O", 0.4866, 0.999, 0.6696], ["O", 0.0031, 0.1319, 0.8972], ["O", 0.1871, 0.3602, 0.6718], ["O", 0.8583, 0.6657, 0.67], ["Ti", 0.6211, 0.5141, 0.8242], ["O", 0.6303, 0.0731, 0.791], ["Ti", 0.8583, 0.4653, 0.6962], ["Ti", 0.4981, 0.3972, 0.7533], ["O", 0.8677, 0.8486, 0.7192], ["O", 0.3461, 0.419, 0.7395], ["Zr", 0.5231, 0.7164, 0.8615], ["O", 0.3421, 0.163, 0.6703], ["O", 0.9347, 0.9841, 0.8375], ["O", 0.9994, 0.5169, 0.9619], ["O", 0.3513, 0.7163, 0.8452], ["Ti", 0.3077, 0.4859, 0.9339], ["Zr", 0.368, 0.0533, 0.7043], ["O", 0.4992, 0.5264, 0.9609], ["O", 0.9864, 0.0048, 0.9618], ["Zr", 0.3435, 0.5172, 0.6992], ["O", 0.6515, 0.5754, 0.7445], ["O", 0.5038, 0.6833, 0.9095], ["O", 0.5783, 0.3388, 0.8428], ["O", 0.9998, 0.9817, 0.67], ["O", 0.114, 0.8629, 0.909], ["O", 0.9722, 0.6495, 0.7195], ["O", 0.3513, 0.8512, 0.7228], ["O", 0.1618, 0.9339, 0.7251], ["Zr", 0.111, 0.6649, 0.9275], ["Zr", 0.9008, 0.8008, 0.8138], ["O", 0.546, 0.1999, 0.9046], ["O", 0.1843, 0.8349, 0.962], ["O", 0.4912, 0.5072, 0.672], ["O", 0.9275, 0.5662, 0.9065], ["O", 0.5212, 0.714, 0.7257], ["Ti", 0.7092, 0.2009, 0.7537], ["O", 0.0405, 0.5101, 0.8495], ["O", 0.3611, 0.6874, 0.6717], ["O", 0.3841, 0.2002, 0.7365]]}, "structure_after_r2scan": {"lattice_angstrom": [[9.228, 5.328, 0.0], [-9.228, 5.328, 0.0], [0.0, 0.0, 43.322]], "sites_fractional": [["Si", 0.0023, 0.4994, 0.6316], ["Si", 0.1668, 0.8356, 0.6326], ["Si", 0.0014, 0.9972, 0.6318], ["Si", 0.1694, 0.3367, 0.6335], ["Si", 0.339, 0.6707, 0.6333], ["Si", 0.3356, 0.167, 0.6332], ["Si", 0.4996, 0.5011, 0.6343], ["Si", 0.6698, 0.8398, 0.6333], ["Si", 0.4972, 0.9997, 0.6318], ["Si", 0.6724, 0.3368, 0.6342], ["Si", 0.8355, 0.6666, 0.6309], ["Si", 0.8377, 0.1673, 0.633], ["C", 0.1698, 0.6687, 0.6194], ["C", 0.3327, 0.0007, 0.6175], ["C", 0.1682, 0.1679, 0.6194], ["C", 0.3353, 0.5023, 0.6183], ["C", 0.5025, 0.8358, 0.6179], ["C", 0.5038, 0.3356, 0.6199], ["C", 0.6673, 0.6689, 0.6196], ["C", 0.8368, 0.0014, 0.6179], ["C", 0.6685, 0.1676, 0.6196], ["C", 0.8356, 0.5, 0.6176], ["C", 0.0013, 0.8331, 0.617], ["C", 0.0022, 0.3336, 0.618], ["Si", 0.1675, 0.6671, 0.5749], ["Si", 0.3328, 0.9999, 0.5743], ["Si", 0.1668, 0.167, 0.575], ["Si", 0.3336, 0.5004, 0.5748], ["Si", 0.5004, 0.8334, 0.5745], ["Si", 0.5009, 0.3338, 0.5753], ["Si", 0.6662, 0.667, 0.5751], ["Si", 0.8338, 0.0001, 0.5745], ["Si", 0.667, 0.167, 0.5751], ["Si", 0.8333, 0.4994, 0.5743], ["Si", 0.0004, 0.8334, 0.574], ["Si", 0.0004, 0.333, 0.5745], ["C", 0.1667, 0.5, 0.56], ["C", 0.3333, 0.8333, 0.56], ["C", 0.1667, 1.0, 0.56], ["C", 0.3333, 0.3333, 0.56], ["C", 0.5, 0.6667, 0.56], ["C", 0.5, 0.1667, 0.56], ["C", 0.6667, 0.5, 0.56], ["C", 0.8333, 0.8333, 0.56], ["C", 0.6667, 1.0, 0.56], ["C", 0.8333, 0.3333, 0.56], ["C", 0.0, 0.6667, 0.56], ["C", 0.0, 0.1667, 0.56], ["Si", 0.1667, 0.5, 0.5163], ["Si", 0.3333, 0.8333, 0.5163], ["Si", 0.1667, 1.0, 0.5163], ["Si", 0.3333, 0.3333, 0.5163], ["Si", 0.5, 0.6667, 0.5163], ["Si", 0.5, 0.1667, 0.5163], ["Si", 0.6667, 0.5, 0.5163], ["Si", 0.8333, 0.8333, 0.5163], ["Si", 0.6667, 1.0, 0.5163], ["Si", 0.8333, 0.3333, 0.5163], ["Si", 0.0, 0.6667, 0.5163], ["Si", 0.0, 0.1667, 0.5163], ["C", 0.1667, 0.6667, 0.5018], ["C", 0.3333, 0.0, 0.5018], ["C", 0.1667, 0.1667, 0.5018], ["C", 0.3333, 0.5, 0.5018], ["C", 0.5, 0.8333, 0.5018], ["C", 0.5, 0.3333, 0.5018], ["C", 0.6667, 0.6667, 0.5018], ["C", 0.8333, 0.0, 0.5018], ["C", 0.6667, 0.1667, 0.5018], ["C", 0.8333, 0.5, 0.5018], ["C", 0.0, 0.8333, 0.5018], ["C", 0.0, 0.3333, 0.5018], ["Si", 0.1667, 0.6667, 0.4582], ["Si", 0.3333, 0.0, 0.4582], ["Si", 0.1667, 0.1667, 0.4582], ["Si", 0.3333, 0.5, 0.4582], ["Si", 0.5, 0.8333, 0.4582], ["Si", 0.5, 0.3333, 0.4582], ["Si", 0.6667, 0.6667, 0.4582], ["Si", 0.8333, 0.0, 0.4582], ["Si", 0.6667, 0.1667, 0.4582], ["Si", 0.8333, 0.5, 0.4582], ["Si", 0.0, 0.8333, 0.4582], ["Si", 0.0, 0.3333, 0.4582], ["C", 1.0, 0.5, 0.4438], ["C", 0.1667, 0.8333, 0.4438], ["C", 0.0, 0.0, 0.4438], ["C", 0.1667, 0.3333, 0.4438], ["C", 0.3333, 0.6667, 0.4438], ["C", 0.3333, 0.1667, 0.4438], ["C", 0.5, 0.5, 0.4438], ["C", 0.6667, 0.8333, 0.4438], ["C", 0.5, 1.0, 0.4438], ["C", 0.6667, 0.3333, 0.4438], ["C", 0.8333, 0.6667, 0.4438], ["C", 0.8333, 0.1667, 0.4438], ["Si", 1.0, 0.5, 0.4001], ["Si", 0.1667, 0.8333, 0.4001], ["Si", 0.0, 0.0, 0.4001], ["Si", 0.1667, 0.3333, 0.4001], ["Si", 0.3333, 0.6667, 0.4001], ["Si", 0.3333, 0.1667, 0.4001], ["Si", 0.5, 0.5, 0.4001], ["Si", 0.6667, 0.8333, 0.4001], ["Si", 0.5, 1.0, 0.4001], ["Si", 0.6667, 0.3333, 0.4001], ["Si", 0.8333, 0.6667, 0.4001], ["Si", 0.8333, 0.1667, 0.4001], ["C", 0.1667, 0.6667, 0.3855], ["C", 0.3333, 0.0, 0.3855], ["C", 0.1667, 0.1667, 0.3855], ["C", 0.3333, 0.5, 0.3855], ["C", 0.5, 0.8333, 0.3855], ["C", 0.5, 0.3333, 0.3855], ["C", 0.6667, 0.6667, 0.3855], ["C", 0.8333, 0.0, 0.3855], ["C", 0.6667, 0.1667, 0.3855], ["C", 0.8333, 0.5, 0.3855], ["C", 0.0, 0.8333, 0.3855], ["C", 0.0, 0.3333, 0.3855], ["H", 0.1667, 0.6667, 0.3608], ["H", 0.3333, 0.0, 0.3608], ["H", 0.1667, 0.1667, 0.3608], ["H", 0.3333, 0.5, 0.3608], ["H", 0.5, 0.8333, 0.3608], ["H", 0.5, 0.3333, 0.3608], ["H", 0.6667, 0.6667, 0.3608], ["H", 0.8333, 0.0, 0.3608], ["H", 0.6667, 0.1667, 0.3608], ["H", 0.8333, 0.5, 0.3608], ["H", 0.0, 0.8333, 0.3608], ["H", 0.0, 0.3333, 0.3608], ["Si", 0.9971, 0.5006, 0.0001], ["Si", 0.1658, 0.8316, 0.9997], ["Si", 0.9956, 0.9987, 0.999], ["Si", 0.1647, 0.3337, 0.0001], ["Si", 0.3302, 0.6643, 0.0003], ["Si", 0.3292, 0.1623, 0.9984], ["Si", 0.4955, 0.5008, 0.999], ["Si", 0.6648, 0.8319, 0.0], ["Si", 0.4958, 0.9975, 0.0001], ["Si", 0.664, 0.3318, 0.0008], ["Si", 0.8279, 0.663, 0.9998], ["Si", 0.8305, 0.1656, 1.0], ["C", 0.1653, 0.6658, 0.0145], ["C", 0.331, 0.9986, 0.0144], ["C", 0.1641, 0.1653, 0.0133], ["C", 0.3309, 0.4995, 0.0148], ["C", 0.4979, 0.8316, 0.014], ["C", 0.4954, 0.3324, 0.013], ["C", 0.6633, 0.6655, 0.0143], ["C", 0.8301, 0.9984, 0.0145], ["C", 0.663, 0.1641, 0.0143], ["C", 0.8306, 0.499, 0.0148], ["C", 0.9975, 0.8315, 0.0131], ["C", 0.9974, 0.333, 0.014], ["Si", 0.1666, 0.6665, 0.0581], ["Si", 0.3329, 0.9999, 0.0579], ["Si", 0.1663, 0.1663, 0.0575], ["Si", 0.3331, 0.5, 0.0581], ["Si", 0.4997, 0.833, 0.058], ["Si", 0.4986, 0.3331, 0.0574], ["Si", 0.666, 0.6664, 0.058], ["Si", 0.8327, 0.9994, 0.058], ["Si", 0.6658, 0.1658, 0.058], ["Si", 0.833, 0.5, 0.0581], ["Si", 0.9995, 0.833, 0.0575], ["Si", 0.9995, 0.3333, 0.0578], ["C", 0.1667, 0.5, 0.0725], ["C", 0.3333, 0.8333, 0.0725], ["C", 0.1667, 1.0, 0.0725], ["C", 0.3333, 0.3333, 0.0725], ["C", 0.5, 0.6667, 0.0725], ["C", 0.5, 0.1667, 0.0725], ["C", 0.6667, 0.5, 0.0725], ["C", 0.8333, 0.8333, 0.0725], ["C", 0.6667, 1.0, 0.0725], ["C", 0.8333, 0.3333, 0.0725], ["C", 0.0, 0.6667, 0.0725], ["C", 0.0, 0.1667, 0.0725], ["Si", 0.1667, 0.5, 0.1162], ["Si", 0.3333, 0.8333, 0.1162], ["Si", 0.1667, 1.0, 0.1162], ["Si", 0.3333, 0.3333, 0.1162], ["Si", 0.5, 0.6667, 0.1162], ["Si", 0.5, 0.1667, 0.1162], ["Si", 0.6667, 0.5, 0.1162], ["Si", 0.8333, 0.8333, 0.1162], ["Si", 0.6667, 1.0, 0.1162], ["Si", 0.8333, 0.3333, 0.1162], ["Si", 0.0, 0.6667, 0.1162], ["Si", 0.0, 0.1667, 0.1162], ["C", 0.1667, 0.6667, 0.1308], ["C", 0.3333, 0.0, 0.1308], ["C", 0.1667, 0.1667, 0.1308], ["C", 0.3333, 0.5, 0.1308], ["C", 0.5, 0.8333, 0.1308], ["C", 0.5, 0.3333, 0.1308], ["C", 0.6667, 0.6667, 0.1308], ["C", 0.8333, 0.0, 0.1308], ["C", 0.6667, 0.1667, 0.1308], ["C", 0.8333, 0.5, 0.1308], ["C", 0.0, 0.8333, 0.1308], ["C", 0.0, 0.3333, 0.1308], ["Si", 0.1667, 0.6667, 0.1744], ["Si", 0.3333, 0.0, 0.1744], ["Si", 0.1667, 0.1667, 0.1744], ["Si", 0.3333, 0.5, 0.1744], ["Si", 0.5, 0.8333, 0.1744], ["Si", 0.5, 0.3333, 0.1744], ["Si", 0.6667, 0.6667, 0.1744], ["Si", 0.8333, 0.0, 0.1744], ["Si", 0.6667, 0.1667, 0.1744], ["Si", 0.8333, 0.5, 0.1744], ["Si", 0.0, 0.8333, 0.1744], ["Si", 0.0, 0.3333, 0.1744], ["C", 1.0, 0.5, 0.1888], ["C", 0.1667, 0.8333, 0.1888], ["C", 0.0, 0.0, 0.1888], ["C", 0.1667, 0.3333, 0.1888], ["C", 0.3333, 0.6667, 0.1888], ["C", 0.3333, 0.1667, 0.1888], ["C", 0.5, 0.5, 0.1888], ["C", 0.6667, 0.8333, 0.1888], ["C", 0.5, 1.0, 0.1888], ["C", 0.6667, 0.3333, 0.1888], ["C", 0.8333, 0.6667, 0.1888], ["C", 0.8333, 0.1667, 0.1888], ["Si", 1.0, 0.5, 0.2325], ["Si", 0.1667, 0.8333, 0.2325], ["Si", 0.0, 0.0, 0.2325], ["Si", 0.1667, 0.3333, 0.2325], ["Si", 0.3333, 0.6667, 0.2325], ["Si", 0.3333, 0.1667, 0.2325], ["Si", 0.5, 0.5, 0.2325], ["Si", 0.6667, 0.8333, 0.2325], ["Si", 0.5, 1.0, 0.2325], ["Si", 0.6667, 0.3333, 0.2325], ["Si", 0.8333, 0.6667, 0.2325], ["Si", 0.8333, 0.1667, 0.2325], ["C", 0.1667, 0.6667, 0.247], ["C", 0.3333, 0.0, 0.247], ["C", 0.1667, 0.1667, 0.247], ["C", 0.3333, 0.5, 0.247], ["C", 0.5, 0.8333, 0.247], ["C", 0.5, 0.3333, 0.247], ["C", 0.6667, 0.6667, 0.247], ["C", 0.8333, 0.0, 0.247], ["C", 0.6667, 0.1667, 0.247], ["C", 0.8333, 0.5, 0.247], ["C", 0.0, 0.8333, 0.247], ["C", 0.0, 0.3333, 0.247], ["H", 0.1667, 0.6667, 0.2717], ["H", 0.3333, 0.0, 0.2717], ["H", 0.1667, 0.1667, 0.2717], ["H", 0.3333, 0.5, 0.2717], ["H", 0.5, 0.8333, 0.2717], ["H", 0.5, 0.3333, 0.2717], ["H", 0.6667, 0.6667, 0.2717], ["H", 0.8333, 0.0, 0.2717], ["H", 0.6667, 0.1667, 0.2717], ["H", 0.8333, 0.5, 0.2717], ["H", 0.0, 0.8333, 0.2717], ["H", 0.0, 0.3333, 0.2717], ["Zr", 0.8849, 0.0411, 0.7007], ["O", 0.0446, 0.1491, 0.7318], ["O", 0.6992, 0.3521, 0.6726], ["O", 0.1575, 0.8451, 0.6708], ["O", 0.6611, 0.8298, 0.9607], ["O", 0.1288, 0.2858, 0.8477], ["O", 0.6754, 0.8678, 0.671], ["Zr", 0.1366, 0.6706, 0.8313], ["O", 0.2468, 0.0993, 0.8885], ["O", 0.9984, 0.488, 0.6697], ["O", 0.6196, 0.9003, 0.8486], ["O", 0.3208, 0.3692, 0.9078], ["Zr", 0.4895, 0.137, 0.8089], ["O", 0.8557, 0.3131, 0.729], ["Ti", 0.2502, 0.3674, 0.816], ["O", 0.9933, 0.879, 0.7782], ["Zr", 0.7722, 0.0194, 0.8129], ["O", 0.1546, 0.5112, 0.7311], ["O", 0.6151, 0.4687, 0.9053], ["O", 0.4447, 0.3982, 0.7931], ["Zr", 0.6719, 0.6541, 0.9308], ["O", 0.8065, 0.6523, 0.962], ["O", 0.8085, 0.2507, 0.9007], ["Zr", 0.2987, 0.0039, 0.9269], ["O", 0.3361, 0.8312, 0.9123], ["O", 0.4138, 0.4644, 0.8482], ["Zr", 0.8492, 0.0267, 0.9328], ["O", 0.6381, 0.9613, 0.9117], ["O", 0.8516, 0.165, 0.6708], ["Zr", 0.4291, 0.2989, 0.8828], ["O", 0.4817, 0.9782, 0.9617], ["Zr", 0.0653, 0.3202, 0.7587], ["O", 0.6667, 0.6729, 0.8413], ["Zr", 0.1474, 0.6916, 0.7413], ["O", 0.6113, 0.2751, 0.7698], ["O", 0.7147, 0.9671, 0.7304], ["Zr", 0.5297, 0.8784, 0.703], ["O", 0.7689, 0.558, 0.8053], ["Ti", 0.4784, 0.8342, 0.9355], ["O", 0.1509, 0.4968, 0.9092], ["Zr", 0.002, 0.3262, 0.875], ["O", 0.1823, 0.4635, 0.7955], ["O", 0.1525, 0.2175, 0.7871], ["O", 0.8243, 0.8325, 0.9066], ["Zr", 0.6334, 0.0778, 0.8745], ["O", 0.5548, 0.0811, 0.7235], ["O", 0.1292, 0.6921, 0.7862], ["O", 0.3212, 0.1404, 0.9607], ["O", 0.335, 0.6648, 0.9612], ["O", 0.466, 0.0386, 0.8484], ["Ti", 0.6842, 0.7519, 0.7445], ["O", 0.8293, 0.1593, 0.9624], ["O", 0.7195, 0.8221, 0.7849], ["Zr", 0.1586, 0.0553, 0.7624], ["O", 0.2937, 0.0515, 0.7947], ["O", 0.035, 0.7912, 0.8447], ["O", 0.1773, 0.351, 0.9625], ["O", 0.666, 0.3295, 0.9636], ["Zr", 0.7326, 0.3696, 0.9216], ["Ti", 0.9801, 0.7963, 0.6957], ["Zr", 0.0185, 0.9473, 0.8801], ["O", 0.8097, 0.1736, 0.8455], ["O", 0.871, 0.1867, 0.7793], ["O", 0.4764, 0.9876, 0.6694], ["O", 0.9833, 0.1165, 0.897], ["O", 0.1784, 0.3517, 0.6712], ["O", 0.8496, 0.666, 0.6686], ["Ti", 0.5964, 0.4905, 0.8229], ["O", 0.6013, 0.0413, 0.7903], ["Ti", 0.8596, 0.4346, 0.6979], ["Ti", 0.4795, 0.3765, 0.7519], ["O", 0.8511, 0.8317, 0.7189], ["O", 0.3344, 0.4025, 0.7379], ["Zr", 0.4953, 0.6897, 0.8614], ["O", 0.3381, 0.1569, 0.6706], ["O", 0.908, 0.958, 0.8379], ["O", 0.999, 0.5151, 0.9626], ["O", 0.3221, 0.6884, 0.8458], ["Ti", 0.2934, 0.4792, 0.9335], ["Zr", 0.3464, 0.0316, 0.7033], ["O", 0.4907, 0.5191, 0.9609], ["O", 0.9806, 0.999, 0.9615], ["Zr", 0.3321, 0.5041, 0.6984], ["O", 0.6353, 0.5563, 0.7445], ["O", 0.4861, 0.6694, 0.9098], ["O", 0.5528, 0.3165, 0.8421], ["O", 0.9913, 0.9741, 0.6703], ["O", 0.0978, 0.8489, 0.9089], ["O", 0.9534, 0.623, 0.7183], ["O", 0.334, 0.8311, 0.7224], ["O", 0.1418, 0.9085, 0.7261], ["Zr", 0.093, 0.6538, 0.9274], ["Zr", 0.8774, 0.7759, 0.814], ["O", 0.5233, 0.1834, 0.9041], ["O", 0.1757, 0.8289, 0.9617], ["O", 0.4848, 0.5007, 0.6719], ["O", 0.9059, 0.5514, 0.9073], ["O", 0.5067, 0.6974, 0.7254], ["Ti", 0.6882, 0.1684, 0.7544], ["O", 0.0101, 0.4828, 0.8491], ["O", 0.3568, 0.6803, 0.6715], ["O", 0.3621, 0.1758, 0.7365]]}, "definitions": "The barrier for holes is the channel's valence edge less the insulator's, and that for electrons is the insulator's conduction edge less the channel's. By our own rule, the glass's valence edge passes over one filled level for every 20 anions, which in oxides usually puts it 0.2 to 0.7 eV under the highest, and with nitrogen can put it further. Its conduction edge passes over up to as many empty levels that are spread over fewer than ten atoms.", "run_times": ["r²SCAN and HSE06 on the channel's crystal (8 atoms): 8 s on 16 vCPUs (Intel Xeon).", "melt, quench and vibrations of the glass with PET-MAD, 6 runs (99 atoms): 1,515 to 1,631 s each on 4 vCPUs (AMD EPYC).", "r²SCAN relaxation of the glass in the DFT code, 6 runs (99 atoms): 95 to 451 s each on 16 vCPUs (AMD EPYC, Intel Xeon).", "levels of the glass in the DFT code, once with HSE06 and twice with dielectric-dependent PBE0, 6 runs (99 atoms): 178 to 382 s each on 16 vCPUs (AMD EPYC, Intel Xeon).", "melt and quench of the insulator on the channel with PET-MAD, 10 runs (270 atoms): 602 to 2,351 s each on 16 vCPUs (AMD EPYC, Intel Xeon).", "r²SCAN relaxation of the stack in the DFT code, 10 runs (366 atoms): 251 to 427 s each on 16 vCPUs (Intel Xeon)."]}